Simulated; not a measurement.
{"formula": "RhPtAgSn", "space_group": "F-43m", "property": "optical response and colour of a metal", "method": {"name": "r²SCAN", "program": "dft", "known_error": "In our tests on 21 metals, its reflectance near 633 nm missed the measured one by 4 percentage points in the median, but by 19 to 28 in copper, TiN and AuAl₂, and in an earlier test by 38 in VN."}, "notes": ["The spectrum is that of independent particles, without local fields or spin–orbit coupling. The free electrons' damping isn't calculated, but taken as 0.1 eV. The transitions between bands are smeared by 0.1 eV, and their lifetimes, which would smooth peaks and dips, are left out.", "A reflectance is a flat surface's at normal incidence, and the colour is that of its mirror reflection in daylight. They and ε are means over polarisations. The film is free-standing and has that mean ε, and the sunlight is AM1.5G. The sphere is far smaller than the wavelength, and a value for a range is a mean over photon energy.", "r²SCAN puts the filled d bands of Ag too high, so any transitions from them begin too low, in a true metal by some tenths of an eV.", "The lowest plasmon is taken as the first energy at which ε₁ rises through zero with an ε₂ under 2, or under 5 if that zero is sharp. The strongest peak of energy loss can lie far higher. Over 8 eV ε₁ often grazes zero, so the plasmon can be many eV wide, and another zero could have counted. Its energy hasn't been tested against measurement."], "values": {"unscreened_plasma_energy_of_free_electrons_eV": 5.87, "lowest_plasmon_eV": 15.51, "interband_onset_eV": null, "reflectance_percent": {"450 nm": 42, "550 nm": 48, "633 nm": 54, "650 nm": 55}, "permittivity_at_633_nm": {"ε1": -3.4, "ε2": 14}, "interband_ε2": {"0.5 eV": 33, "0.75 eV": 23, "1 eV": 19, "1.25 eV": 16, "1.5 eV": 15, "2 eV": 13, "3 eV": 11, "5 eV": 7.1}, "plasmonic_quality_−ε1/ε2_at_633_nm": 0.24, "colour_CIELAB": {"L*": 75, "a*": 0, "b*": 6, "C*": 6}, "sunlight_absorbed_by_an_opaque_piece_percent": 41, "daylight_through_a_10_nm_film_percent": 33, "absorption_of_a_small_sphere_in_water_um2_per_um3": {"400 to 700 nm": 20, "700 to 1350 nm": 7.2}, "mean_interband_ε2_from_800_to_2500_nm": 20}, "structure": {"cell": {"a": 6.4}, "sites": [["Rh", "4a", 0, 0, 0], ["Pt", "4b", 0.5, 0.5, 0.5], ["Ag", "4c", 0.25, 0.25, 0.25], ["Sn", "4d", 0.75, 0.75, 0.75]], "relaxed_in": "r²SCAN", "starting_structure": "a calculated one from the Alexandria database"}, "ground_state": {"method": "r²SCAN", "program": "dft", "energy_above_hull_meV_per_atom": 83, "magnetic_order": "none"}, "notes_on_the_results": {"notes": ["The mean ε₁ first rises through zero at 2.73 eV, but with an ε₂ of 10 that is too damped to count as a plasmon. The lowest zero that is sharp, or has little loss, is the plasmon at 15.51 eV.", "Up to 8 eV, the mean ε₂ of the transitions between bands has a local peak of 8.4 at 6.1 eV. It is already over 1 at 0.3 eV, the lowest energy that is looked at, so no onset is given. A clear window, in which it stays under 1 just above the plasmon, is looked for only where the plasmon lies under 5 eV.", "The absorption of a small sphere of it in water has no strong, clear peak between 0.5 and 5 eV, but rises to 58 μm² per μm³ by 5 eV. The sphere's plasmon needs ε₁ near −3.5 and a small ε₂."]}, "run_times": {"this_property": ["r²SCAN single point with independent-particle optics (4 atoms, 1,024 k-points, 67 bands, k·p interpolation between the k-points): 30 s on 4 vCPUs (Intel Xeon)."]}}